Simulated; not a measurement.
{"formula": "Cu2HgSiTe4", "space_group": "I-42m", "property": "band gap under pressure", "method": {"name": "r²SCAN+rVV10, from cells of slightly less and more volume with the shape and atoms relaxed, at 0 K", "program": "dft", "known_error": "In our tests of r²SCAN on nine mostly stiff crystals without moments, the gap's dE/d ln V was on average 1.0 eV from the measured one and its dE/dP 7 meV per GPa, though a soft crystal's error per GPa can be many times that."}, "notes": ["The remaining notes are on the crystal's structure and ground state.", "The ground state's two gaps alone don't show whether spin–orbit coupling has inverted the bands.", "r²SCAN+rVV10 puts Cu's and Ag's filled d levels too high, so such a compound's gap is typically 0.6 to 1.1 eV too narrow, and can close.", "With spin–orbit coupling a gap in r²SCAN+rVV10 is usually too narrow, unless the bands are inverted, so it needn't be nearer the real one than the gap without."], "caution": "Some of these results are doubtful; see the notes after them.", "values": {"gap_slope_with_pressure_meV_per_GPa": 22.2, "gap_slope_with_log_volume_eV": -1.27, "least_direct_gap_slope_with_log_volume_eV": -2.7, "hydrostatic_bulk_modulus_GPa": 57.0}, "structure": {"cell": {"a": 6.117, "c": 11.78}, "sites": [["Cu", "4d", 0, 0.5, 0.25], ["Hg", "2a", 0, 0, 0], ["Si", "2b", 0, 0, 0.5], ["Te", "8i", 0.2295, 0.2295, 0.3646]], "relaxed_in": "r²SCAN+rVV10", "starting_structure": "a calculated one from the Materials Project"}, "ground_state": {"method": "r²SCAN+rVV10", "program": "dft", "energy_above_hull_meV_per_atom": 0, "band_gap_eV": 0.3, "band_gap_with_spin_orbit_eV": 0.14, "magnetic_order": "none"}, "notes_on_the_results": {"notes": ["With 1% less and more volume (steps of 0.01 in ln V), and the shape and atoms relaxed, the pressure changes by +0.58 and −0.56 GPa, which is a bulk modulus of 57.0 GPa. Each 1% of volume changes a by 0.33% and c by 0.34%.", "The r²SCAN+rVV10 gap changes by +13 meV when squeezed and by −13 meV when stretched, so dE/d ln V is −1.27 eV and dE/dP is 22.2 meV per GPa.", "The least direct gap changes by +27 meV when squeezed and by −27 meV when stretched, so its dE/d ln V is −2.70 eV and its dE/dP is 47.3 meV per GPa.", "Spin–orbit coupling more than halves the gap in r²SCAN+rVV10, so these values, which leave it out, may be far off."]}, "run_times": {"this_property": ["r²SCAN+rVV10 relaxation in a fixed cell, 5 runs (8 atoms, 200 k-points): from 15 s (1 step) to 36 s (3 steps) on 16 vCPUs (AMD EPYC), summing to 1.9 min.", "r²SCAN+rVV10 single point with band energies, 3 runs (8 atoms, 5×5×5 k-mesh, bands at 70 k-points): 56 to 74 s each on 4 vCPUs (AMD EPYC), summing to 3.2 min.", "Together these used 43 vCPU-minutes."]}}